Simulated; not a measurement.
{"formula": "CoNi8Sn2S2", "space_group": "I-4m2", "property": "relaxed structure and formation energy", "method": {"name": "r²SCAN", "program": "dft", "known_error": "On magnetic metals in our tests, it missed measured formation enthalpies by 0.08 eV per atom and volumes by 2% on average. Its competing phases and elements may have used any of our builds. Put on one zero, their energies agreed within 0.13 meV per atom in nine of ten, but about one magnetic run in fifty ended in another state."}, "notes": ["A learned potential took the relaxation's first steps, and DFT finished it. No distortion of lower symmetry was looked for, except any that an order of spins or orbitals brings, so the crystal may be unstable against one.", "The values with spin–orbit coupling rest on a further run, with no atom moved and the spins started along c. All the others leave it out.", "The hull is built from a list of measured and predicted phases of these elements, in the same method. Most of those were relaxed by a learned potential and then loosely by DFT, which in a few left the potential's cell as it was.", "In our tests the cohesive energies of 22 transition metals missed by 0.4 eV per atom on average, and a compound carries its elements' errors in proportion.", "The states at the Fermi level are averaged over about 0.1 eV.", "A label such as Ni1 counts that element's sites, in the structure's order.", "Our list of phases has no other structure of this formula, so none was compared.", "r²SCAN can give a metal moments that are too large, or that the real one lacks, and can choose the wrong order."], "caution": "Some of these results are doubtful; see the notes after them.", "values": {"formation_energy_eV_per_atom": -0.214, "energy_above_hull_meV_per_atom": 39, "cohesive_energy_eV_per_atom": 4.4, "band_gap_eV": 0.0, "states_at_fermi_level_per_eV_per_atom": 0.49, "unenhanced_sommerfeld_coefficient_mJ_per_K2_per_mol_of_atoms": 1.15, "density_g_per_cm3": 8.14, "volume_Å3_per_atom": 13.02, "magnetic_order": "antiferromagnetic", "kind_of_order_is_decided_in_this_method": false, "net_moment_μB_per_formula_unit": 0.0, "formation_energy_with_spin_orbit_eV_per_atom": -0.213, "band_gap_with_spin_orbit_eV": 0.0, "states_at_fermi_level_with_spin_orbit_per_eV_per_atom": 0.49, "dimensions_of_bonding": 3, "is_polar": false, "nearest_neighbours_Å": {"Ni–S": 2.21, "Co–S": 2.24, "Ni–Ni": 2.58, "Ni–Sn": 2.59}, "neighbours": {"Co": "4 S at 2.24 Å and 2 Ni at 2.56 Å [CoS₄ tetrahedron]", "Ni1": "2 S at 2.24 Å (111° apart), 1 Co at 2.56 Å, 2 Sn at 2.59 Å and 6 Ni (4 at 2.60 and 2 at 2.64 Å)", "Ni2": "8 Ni (4 at 2.58 and 4 at 2.60 Å) and 4 Sn at 2.62 Å [cuboctahedron]", "Ni3": "2 S at 2.21 Å (113° apart), 6 Ni (4 at 2.60 and 2 at 2.68 Å) and 2 Sn at 2.63 Å", "Ni4": "8 Ni (4 at 2.58, 2 at 2.64 and 2 at 2.68 Å) and 4 Sn at 2.60 Å [cuboctahedron]", "Sn": "12 Ni at 2.59 to 2.63 Å [cuboctahedron]", "S": "4 Ni (2 at 2.21 and 2 at 2.24 Å) and 2 Co at 2.24 Å"}, "shortest_distances_of_other_pairs_Å": {"Co–Co": 3.68, "Sn–Sn": 3.68}, "lowest_mixture_of_other_formulas": [{"formula": "Ni3S2", "space_group": "R32", "share_of_atoms": 0.385, "formation_energy_eV_per_atom": -0.432, "structure_is_from": "the Materials Project"}, {"formula": "Ni3Sn2", "space_group": "Pnma", "share_of_atoms": 0.385, "formation_energy_eV_per_atom": -0.215, "structure_is_from": "the Materials Project"}, {"formula": "CoNi", "space_group": "Pmma", "share_of_atoms": 0.132, "formation_energy_eV_per_atom": -0.024, "structure_is_from": "our own calculations"}, {"formula": "CoNi8", "space_group": "I4/mmm", "share_of_atoms": 0.099, "formation_energy_eV_per_atom": -0.007, "structure_is_from": "Alexandria"}], "energy_above_that_mixture_meV_per_atom": 39}, "structure": {"cell": {"a": 3.679, "c": 25.001}, "sites": [["Co", "2a", 0, 0, 0], ["Ni", "4e", 0, 0, 0.1022], ["Ni", "4e", 0, 0, 0.25], ["Ni", "4e", 0, 0, 0.3999], ["Ni", "4f", 0, 0.5, 0.1779], ["Sn", "4f", 0, 0.5, 0.6754], ["S", "4f", 0, 0.5, 0.0513]], "relaxed_in": "r²SCAN", "before_relaxation": {"source": "a calculated one, made by putting other elements into a structure from the Materials Project or the Crystallography Open Database and relaxing it with the learned potential PET-OMat", "space_group": "I-4m2", "cell": {"a": 3.683, "c": 25.065}, "sites": [["Co", "2a", 0, 0, 0], ["Ni", "4e", 0, 0, 0.0995], ["Ni", "4e", 0, 0, 0.25], ["Ni", "4e", 0, 0, 0.4029], ["Ni", "4f", 0, 0.5, 0.1766], ["Sn", "4f", 0, 0.5, 0.6745], ["S", "4f", 0, 0.5, 0.0472]]}}, "notes_on_the_results": {"notes": ["Through its 4 S, Co shares corners with 4 Co (Co–S–Co 110°). That count leaves out Ni and Sn.", "The formation energy is relative to ferromagnetic fcc Co (lower in r²SCAN than its usual form), ferromagnetic fcc Ni, grey Sn and orthorhombic S₈.", "The magnetic order is undecided, since the lowest states are too close to rank with confidence.", "In its magnetic order, a distortion strains the crystal by up to 0.2% and shifts atoms by up to 0.03 Å, which is averaged out in the structure that is given. Before that averaging, Co has 4 S (1 at 2.22, 1 at 2.23 and 2 at 2.26 Å)."]}, "run_times": {"relaxation_and_ground_state": ["The learned potential PET-OMat, first guess at the structure, which DFT may not use (13 atoms): 10 s on 4 vCPUs (AMD EPYC).", "r²SCAN single point, 3 runs (13 atoms): from 25 s (200 k-points, light settings) to 74 s (200 k-points, spin-polarised, light settings) on 4 vCPUs (Intel Xeon), summing to 2.8 min.", "r²SCAN single point, 8 runs (spin-polarised): from 36 s (26 atoms, 100 k-points, light settings) to 5.0 min (26 atoms, 324 k-points) on 16 vCPUs (Intel Xeon), summing to 14 min.", "r²SCAN relaxation, 4 runs (spin-polarised): from 58 s (13 atoms, 256 k-points, 6 steps) to 16 min (26 atoms, 324 k-points, 6 steps) on 16 vCPUs (Intel Xeon), summing to 22 min.", "r²SCAN single point with band energies (26 atoms, 324 k-points, bands at 214 k-points, spin-polarised): 6.6 min on 16 vCPUs (Intel Xeon).", "r²SCAN single point with density of states (26 atoms, 64 k-points, 512-point k-mesh for the density of states, spin-polarised): 4.0 min on 16 vCPUs (Intel Xeon).", "r²SCAN+SOC single point with density of states (26 atoms, 64 k-points, 512-point k-mesh for the density of states): 5.9 min on 16 vCPUs (Intel Xeon).", "Together these used 14 vCPU-hours."]}}